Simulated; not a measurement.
{"formula": "Mg4NiGa", "space_group": "I4/mcm", "property": "Bader charges", "method": {"name": "r²SCAN, with Bader's analysis of the density", "program": "our DFT code", "known_error": "In our tests on over 100 crystals, our DFT code's and VASP's mean charges of an element differed by 0.01 e in the median, and by about 0.3 e at most, in perchlorates, where our DFT code's match a calculation with all the electrons."}, "notes": ["A Bader charge is not an oxidation state: in a salt it's usually smaller, and in an alloy it also counts how the atoms share the space.", "Our own script averages the atoms' charges, and gives any maximum of the density on a bond between two like atoms of a non-metal or metalloid to those atoms.", "Electrons between the atoms, as in an electride, count as an atom's unless the density has a maximum there."], "caution": "The crystal's structure or ground state is in some doubt; see the notes after the results.", "structure": {"cell": {"a": 6.437, "c": 10.815}, "sites": [["Mg", "16l", 0.1723, 0.6723, 0.1376], ["Ni", "4a", 0, 0, 0.25], ["Ga", "4c", 0, 0, 0]], "relaxed_in": "r²SCAN", "starting_structure": "a calculated one from the Alexandria database"}, "values": {"mean_charges_e": {"Mg": 1.33, "Ni": -3.09, "Ga": -2.22}, "mean_basin_volumes_Å3": {"Mg": 9.1, "Ni": 37.7, "Ga": 37.9}}, "ground_state": {"method": "r²SCAN", "program": "our DFT code", "energy_above_hull_meV_per_atom": 87, "magnetic_order": "none"}, "notes_on_the_results": {"notes": ["The remaining notes are on the crystal's structure and ground state.", "Another structure of this formula, one from Alexandria in space group C2/c, lies 16 meV per atom below the crystal."]}, "run_times": {"this_property": ["Our DFT code, r²SCAN single point with Bader charges (12 atoms, 432 k-points): 49 s on 4 vCPUs (Intel Xeon)."]}}